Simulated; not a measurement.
{"formula": "BaAg2SiTe2Se2", "space_group": "C2", "property": "band gap under pressure", "method": {"name": "r²SCAN+rVV10, from cells of slightly less and more volume with the shape and atoms relaxed, at 0 K", "program": "dft", "known_error": "In our tests of r²SCAN on nine mostly stiff crystals without moments, the gap's dE/d ln V was on average 1.0 eV from the measured one and its dE/dP 7 meV per GPa, though a soft crystal's error per GPa can be many times that."}, "notes": ["The slopes leave out spin–orbit coupling, which can change them.", "The remaining notes are on the crystal's structure and ground state.", "r²SCAN+rVV10 puts Cu's and Ag's filled d levels too high, so such a compound's gap is typically 0.6 to 1.1 eV too narrow, and can close."], "values": {"gap_slope_with_pressure_meV_per_GPa": -96.0, "gap_slope_with_log_volume_eV": 2.84, "least_direct_gap_slope_with_log_volume_eV": 2.84, "hydrostatic_bulk_modulus_GPa": 29.5}, "structure": {"cell": {"a": 10.027, "b": 8.425, "c": 7.299, "beta": 132.49}, "sites": [["Ag", "2a", 0, 0, 0], ["Ag", "2a", 0, 0.3561, 0], ["Ba", "2b", 0, 0.6536, 0.5], ["Si", "2b", 0, 0.1374, 0.5], ["Te", "4c", 0.2028, 0.3061, 0.8869], ["Se", "4c", 0.1829, -0.0114, 0.4885]], "relaxed_in": "r²SCAN+rVV10", "starting_structure": "a calculated one from the Open Quantum Materials Database"}, "ground_state": {"method": "r²SCAN+rVV10", "program": "dft", "energy_above_hull_meV_per_atom": 39, "band_gap_eV": 0.49, "band_gap_with_spin_orbit_eV": 0.5, "magnetic_order": "none"}, "notes_on_the_results": {"notes": ["With 2% less and more volume (steps of 0.02 in ln V), and the shape and atoms relaxed, the pressure changes by +0.62 and −0.56 GPa, which is a bulk modulus of 29.5 GPa. Each 1% of volume changes a by 0.35%, b by 0.45% and c by −0.03%, and the angles too.", "The r²SCAN+rVV10 gap changes by −54 meV when squeezed and by +60 meV when stretched, so dE/d ln V is 2.84 eV and dE/dP is −96.0 meV per GPa.", "The gap stays direct, so the least direct gap has nearly the same slope."]}, "run_times": {"this_property": ["r²SCAN+rVV10 relaxation in a fixed cell, 7 runs (8 atoms, 180 k-points): from 14 s (4 steps) to 32 s (5 steps) on 16 vCPUs (AMD EPYC), summing to 2.8 min.", "r²SCAN+rVV10 single point with band energies, 3 runs (8 atoms, bands at 59 k-points): from 9 s (5×5×5 k-mesh) to 12 s (105 k-points) on 16 vCPUs (AMD EPYC), summing to 33 s.", "Together these used 53 vCPU-minutes."]}}